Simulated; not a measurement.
{"formula": "Cs3GeAsSe5", "space_group": "P2_1/c", "property": "effective masses", "method": {"name": "r²SCAN+rVV10 without spin–orbit coupling or phonons, as the bare bands' conductivity masses, averaged over each edge's carriers at 300 K", "program": "The DFT code and BoltzTraP2 26.3.1", "known_error": "We have no test on bands as narrow as its holes', whose masses depend strongly on the functional, and whose real carriers often hop as small polarons, while in our tests the electrons' masses of 12 semiconductors were 8% off HSE06's."}, "notes": ["A carrier's mass is the harmonic mean over directions.", "The distance to the next band is the least at one k-point, among the states within 0.1 eV of the edge.", "Coordinates of k are in the reciprocal axes of the conventional cell.", "The remaining notes are on the crystal's structure and ground state.", "The gap in r²SCAN+rVV10 is typically 20 to 30% too narrow, by our tests."], "caution": "Some of these results are doubtful; see the notes after them.", "structure": {"cell": {"a": 7.505, "b": 9.665, "c": 19.878, "beta": 103.14}, "sites": [["Cs", "4e", 0.0911, 0.1905, 0.4583], ["Cs", "4e", 0.1644, 0.0571, 0.2402], ["Cs", "4e", 0.3878, 0.7117, 0.4141], ["Ge", "4e", 0.4182, 0.71, 0.6281], ["As", "4e", 0.3316, 0.0459, 0.7024], ["Se", "4e", 0.0572, 0.1259, 0.6361], ["Se", "4e", 0.2378, 0.539, 0.5671], ["Se", "4e", 0.2829, 0.1149, 0.8183], ["Se", "4e", 0.2896, 0.7032, 0.223], ["Se", "4e", 0.4654, 0.5901, 0.0711]], "relaxed_in": "r²SCAN+rVV10", "starting_structure": "a calculated one from the Materials Project"}, "values": {"electron_mass_mₑ": 1.6, "electron_masses_by_direction_mₑ": {"along b": 1.3, "at 6° from the normal to the ab plane": 1.7, "at 6° from a": 2.0}, "electron_density_of_states_mass_mₑ": 2.0, "effective_density_of_conduction_states_at_300_K_per_cm3": 7e+19, "conduction_bottom_at": "near k = (0.16, 0.03, −0.28)", "distance_to_the_next_conduction_band_eV": 0.0, "hole_mass_mₑ": 9.7, "hole_masses_by_direction_mₑ": {"along b": 6.6, "at 23° from [10−1]": 11, "at 27° from [101]": 14}, "hole_density_of_states_mass_mₑ": 8.9, "effective_density_of_valence_states_at_300_K_per_cm3": 6.7e+20, "valence_top_at": "near k = (0.16, 0.03, −0.28)", "distance_to_the_next_valence_band_eV": 0.0}, "ground_state": {"method": "r²SCAN+rVV10", "program": "dft", "energy_above_hull_meV_per_atom": 0, "magnetic_order": "none"}, "notes_on_the_results": {"notes": ["HSE06 puts the valence top at Γ, so the holes' masses may differ from these."]}, "run_times": {"this_property": ["r²SCAN+rVV10 single point with band energies, 7 runs (40 atoms, 9 k-points): from 19 s (bands at 2 k-points) to 13 min (bands at 320 k-points) on 16 vCPUs, summing to 24 min.", "BoltzTraP2, band interpolation and Boltzmann transport (40 atoms, 22 bands, 446 irreducible k-points): 10 s on 4 vCPUs (Intel Xeon).", "Together these used 6.4 vCPU-hours."]}}